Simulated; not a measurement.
{"formula": "HfRuAl", "space_group": "P-62m", "property": "relaxed structure and formation energy", "method": {"name": "r²SCAN", "program": "dft", "known_error": "On alloys and other crystals with few anions or none in our tests, it missed measured formation enthalpies by 0.05 eV per atom and volumes by 1.5% on average. Its competing phases and elements may have used any of our builds. Put on one zero, their energies agreed within 0.13 meV per atom in nine of ten, but about one magnetic run in fifty ended in another state."}, "notes": ["A learned potential took the relaxation's first steps, and DFT finished it. No distortion of lower symmetry was looked for, except any that an order of spins or orbitals brings, so the crystal may be unstable against one.", "The values with spin–orbit coupling rest on a further run, with no atom moved. All the others leave it out.", "The hull is built from a list of measured and predicted phases of these elements, in the same method. Most of those were relaxed by a learned potential and then loosely by DFT, which in a few left the potential's cell as it was.", "In our tests the cohesive energies of 22 transition metals missed by 0.4 eV per atom on average, and a compound carries its elements' errors in proportion.", "The states at the Fermi level are averaged over about 0.1 eV.", "A label such as Ru1 counts that element's sites, in the structure's order.", "The formation energy is relative to hcp Hf, hcp Ru and fcc Al."], "values": {"formation_energy_eV_per_atom": -0.672, "energy_above_hull_meV_per_atom": 89, "cohesive_energy_eV_per_atom": 6.09, "band_gap_eV": 0.0, "states_at_fermi_level_per_eV_per_atom": 0.66, "unenhanced_sommerfeld_coefficient_mJ_per_K2_per_mol_of_atoms": 1.56, "density_g_per_cm3": 10.2, "volume_Å3_per_atom": 16.64, "magnetic_order": "none", "formation_energy_with_spin_orbit_eV_per_atom": -0.676, "band_gap_with_spin_orbit_eV": 0.0, "states_at_fermi_level_with_spin_orbit_per_eV_per_atom": 0.64, "dimensions_of_bonding": 3, "is_polar": false, "nearest_neighbours_Å": {"Ru–Al": 2.55, "Hf–Ru": 2.77}, "neighbours": {"Hf": "5 Ru (4 at 2.77 and 1 at 2.88 Å), 6 Al (2 at 2.94 and 4 at 3.02 Å) and 2 Hf at 3.26 Å", "Ru1": "6 Al at 2.55 Å and 3 Hf at 2.88 Å", "Ru2": "3 Al at 2.69 Å, 6 Hf at 2.77 Å and 2 Ru at 3.26 Å", "Al": "4 Ru (2 at 2.55 and 2 at 2.69 Å), 6 Hf (2 at 2.94 and 4 at 3.02 Å) and 2 Al at 3.26 Å"}, "lowest_mixture_of_other_formulas": [{"formula": "Hf2RuAl3", "space_group": "P6_3/mmc", "share_of_atoms": 0.4, "formation_energy_eV_per_atom": -0.653, "structure_is_from": "Alexandria"}, {"formula": "HfRu", "space_group": "Pm-3m", "share_of_atoms": 0.4, "formation_energy_eV_per_atom": -0.864, "structure_is_from": "the Materials Project"}, {"formula": "RuAl2", "space_group": "Fddd", "share_of_atoms": 0.2, "formation_energy_eV_per_atom": -0.769, "structure_is_from": "the Materials Project"}], "energy_above_that_mixture_meV_per_atom": 89}, "structure": {"cell": {"a": 7.288, "c": 3.255}, "sites": [["Hf", "3f", 0.3949, 0, 0], ["Ru", "1a", 0, 0, 0], ["Ru", "2d", "1/3", "2/3", 0.5], ["Al", "3g", 0.7309, 0, 0.5]], "relaxed_in": "r²SCAN", "before_relaxation": {"source": "a calculated one from the Alexandria database", "space_group": "P-62m", "cell": {"a": 7.292, "c": 3.299}, "sites": [["Hf", "3f", 0.3961, 0, 0], ["Ru", "1a", 0, 0, 0], ["Ru", "2d", "1/3", "2/3", 0.5], ["Al", "3g", 0.731, 0, 0.5]]}}, "notes_on_the_results": {"notes": ["Another structure of this formula, one built by analogy with a form of HfFeAl, in space group Amm2, lies 80 meV per atom above the crystal.", "No lower state came from starting with parallel or opposed spins."]}, "run_times": {"relaxation_and_ground_state": ["The learned potential PET-MAD, first guess at the structure, which DFT may not use (9 atoms): 13 s on 4 vCPUs (AMD EPYC).", "r²SCAN single point, 11 runs: from 11 s (9 atoms, 275 k-points, light settings) to 67 s (18 atoms, 150 k-points, spin-polarised, light settings) on 4 vCPUs (Intel Xeon), summing to 5.3 min.", "r²SCAN single point, 3 runs (18 atoms, spin-polarised, light settings): from 46 s (216 k-points) to 72 s (198 k-points) on 16 vCPUs (Intel Xeon), summing to 2.8 min.", "r²SCAN relaxation (9 atoms, 300 k-points, 4 steps): 45 s on 4 vCPUs (Intel Xeon).", "r²SCAN single point with band energies (9 atoms, 432 k-points, bands at 144 k-points): 14 s on 16 vCPUs (Intel Xeon).", "r²SCAN single point with density of states (9 atoms, 144 k-points, 1,152-point k-mesh for the density of states): 29 s on 4 vCPUs (Intel Xeon).", "r²SCAN+SOC single point with density of states (9 atoms, 144 k-points, 1,152-point k-mesh for the density of states): 34 s on 16 vCPUs (Intel Xeon).", "Together these used 84 vCPU-minutes."]}}